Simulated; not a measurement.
{"formula": "Na4NiRhO6", "space_group": "C2", "property": "magnetic ground state among collinear orders", "method": {"name": "r²SCAN+U (U = 2.4 eV on Ni)", "program": "dft", "known_error": "On oxides and halides with a U in our tests, it told rightly whether a magnet has a net moment or is an antiferromagnet in 158 of 184, missed measured ordered moments by 0.3 μB on average, and gave an order to 10 of 11 that really have none. Its competing phases and elements may have used any of our builds. Put on one zero, their energies agreed within 0.13 meV per atom in nine of ten, but about one magnetic run in fifty ended in another state."}, "notes": ["The moments are spins alone, and a site's is that within a sphere whose radius is about 0.4 of its atom's shortest bond. That holds only a third to three quarters of a 4d or 5d ion's spin.", "A label such as O1 counts that element's sites, in the structure's order."], "caution": "Some of these results are doubtful; see the notes after them.", "values": {"magnetic_order": "ferrimagnetic", "kind_of_order_is_decided_in_this_method": true, "net_moment_μB_per_formula_unit": 1.0, "magnetisation_T": 0.09, "site_moments_μB": {"Ni": -1.25, "Rh": 0.96, "O1": [0.21, 0.11], "O2": [0.23, 0.15], "O3": 0.14}, "list_of_orders": [{"order": "spins opposed in all of the Ni–Rh pairs at 3.10 Å, none at 5.57 Å and all of the Ni–Ni pairs at 5.59 Å (1.6 μB on Ni and 1.2 μB on Rh)", "energy_meV_per_magnetic_atom": -35}, {"order": "the ground state's order (spins opposed in all of the Ni–Rh pairs at 3.10 Å, all at 5.57 Å and none of the Ni–Ni pairs at 5.59 Å)", "energy_meV_per_magnetic_atom": -35}, {"order": "spins opposed in 2/3 of the Ni–Rh pairs at 3.10 Å, half at 5.57 Å and all of the Ni–Ni pairs at 5.59 Å (1.6 μB on Ni and 1.2 μB on Rh)", "energy_meV_per_magnetic_atom": -29}, {"order": "parallel spins (1.8 μB on Ni and 1.2 μB on Rh)", "energy_meV_per_magnetic_atom": 0}]}, "structure": {"cell": {"a": 5.349, "b": 9.171, "c": 5.584, "beta": 109.24}, "sites": [["Na", "2a", 0, 0, 0], ["Na", "2a", 0, 0.317, 0], ["Na", "2a", 0, 0.661, 0], ["Na", "2b", 0, 0.1575, 0.5], ["Ni", "2b", 0, 0.825, 0.5], ["Rh", "2b", 0, 0.489, 0.5], ["O", "4c", 0.1998, 0.656, 0.7058], ["O", "4c", 0.2556, 0.8466, 0.2929], ["O", "4c", 0.256, 0.9744, 0.7052]], "relaxed_in": "r²SCAN+U (U = 2.4 eV on Ni)", "starting_structure": "a guess, made by putting other elements into another crystal's structure, and relaxing or resizing it with learned potentials"}, "ground_state": {"method": "r²SCAN+U", "program": "dft", "energy_above_hull_meV_per_atom": 26}, "notes_on_the_results": {"notes": ["By their coarse meshes of k-points, the list's energies can be several meV off.", "Spins are opposed in all of the Ni–Rh pairs at 3.07 Å.", "This is the lowest state found from 13 collinear starts. The list's distances and energies, per Ni or Rh atom, are from rougher runs with fewer k-points, on the structure relaxed from parallel spins. With the two compared states relaxed and with the full k-points, this state lies 61 meV per Ni or Rh atom below parallel spins. The order that is lowest in the list ends 16.7 meV per Ni or Rh atom above this one. The list leaves out further states, from −27 up.", "This order would keep the crystal's symmetry, but gains by a distortion that changes it, to which another order led.", "A distortion to a lower symmetry strains the crystal by up to 1.1% and shifts atoms by up to 0.06 Å, which is averaged out in the structure that is given. Before that averaging, Ni has 6 O at 1.94 to 2.08 Å; Rh has 6 O at 1.93 to 2.07 Å.", "The electrons with a U may settle in several states, and this is the lowest that a search found in this cell.", "The crystal has moments on Rh, which has no U, and in our tests on such compounds the gap in r²SCAN+U was typically a third of HSE06's.", "The ground state leaves out spin–orbit coupling, which is strong on Rh, and can change or remove the moments, and with them the order and any gap."]}}